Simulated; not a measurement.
{"formula": "Rb4BeBr6", "space_group": "Cm", "property": "spin–orbit splittings at the band edges", "method": {"name": "r²SCAN with spin–orbit coupling", "program": "dft", "known_error": "In our tests on 11 semiconductors with no atom heavier than tellurium, r²SCAN's split-off energies were typically 5% under the measured ones (in Carrier and Wei, arXiv:cond-mat/0403409), while its gaps are usually too narrow, and its spin splittings have had only one test against measurement (Sakano et al., arXiv:1205.3005)."}, "notes": ["The bands, and so the gap, were made self-consistent with spin–orbit coupling, with no atom moved.", "Coordinates of k are in the reciprocal axes of the conventional cell.", "The remaining notes are on the crystal's structure and ground state.", "The gap of a halide in r²SCAN+rVV10 is typically 25 to 35% too narrow, by our tests."], "caution": "The crystal's structure or ground state is in some doubt; see the notes after the results.", "structure": {"cell": {"a": 13.563, "b": 6.953, "c": 9.646, "beta": 120.5}, "sites": [["Rb", "2a", 0, 0, 0], ["Rb", "2a", 0.2182, 0, 0.7801], ["Rb", "2a", 0.4126, 0, 0.5041], ["Rb", "2a", 0.6672, 0, 0.3501], ["Be", "2a", 0.6929, 0, 0.9827], ["Br", "2a", 0.1406, 0, 0.3968], ["Br", "2a", 0.511, 0, 0.9265], ["Br", "2a", 0.6996, 0, 0.7573], ["Br", "2a", 0.9384, 0, 0.6186], ["Br", "4b", 0.2787, 0.2493, 0.1235]], "relaxed_in": "r²SCAN+rVV10", "starting_structure": "a calculated one from the Alexandria database"}, "values": {"r²SCAN_gap_without_the_coupling_eV": 4.58, "r²SCAN_gap_with_the_coupling_eV": 4.49, "valence_top_at": "near k = (0, 0.03, 0)", "conduction_bottom_at": "Γ", "valence_spin_splitting_meV": 7, "valence_spin_splitting_coefficient_α_eV_Å": 0.12, "conduction_spin_splitting_meV": 0, "conduction_spin_splitting_coefficient_α_eV_Å": "under 0.05"}, "ground_state": {"method": "r²SCAN+rVV10", "program": "dft", "energy_above_hull_meV_per_atom": 59, "magnetic_order": "none"}, "notes_on_the_results": {"notes": ["Without the coupling, neither edge is a threefold level that lies clear of the other bands, so no split-off energy is given.", "Spins at the valence edge: the band's two branches lie 6.9 meV apart. The edge lies 0.030 Å⁻¹ from Γ, where time reversal makes them meet, and 2.0 meV higher than the band there. Near Γ they part by 2αk, with a linear coefficient α of 0.12 eV Å along [0 1 0], 0.07 roughly along [1 0 3], and next to nothing at right angles to both. The spins mix Rashba's pattern with Dresselhaus's. Their component along any one axis makes up at most 89% of their squared length, with each direction of k weighted by its splitting squared. But the spin–orbit field that splits the branches keeps less to one axis than the spins do, since they follow it more fully along some axes than along others. The field's share, which is the largest α² over the sum of α² along α's three principal axes, is 76%, and counts as the overall share. Rashba's pattern makes up 30% of the spins' squared length, with the same weights.", "Spins at the conduction edge: the band's two branches lie within 1 meV of each other. Near Γ they have no splitting that is linear in k, or one with a coefficient under 0.05 eV Å.", "The remaining notes are on the crystal's structure and ground state.", "The crystal's relaxation moved far from the starting structure."]}, "run_times": {"this_property": ["r²SCAN single point, 2 runs (11 atoms): 15 s (30 k-points) and 34 s (108 k-points) on 4 vCPUs (Intel Xeon).", "r²SCAN single point with band energies (11 atoms, 30 k-points, bands at 73 k-points): 13 s on 16 vCPUs (Intel Xeon).", "r²SCAN single point with band energies (11 atoms, 30 k-points, bands at 14 k-points): 19 s on 4 vCPUs (Intel Xeon).", "r²SCAN+SOC single point with band energies (11 atoms, 30 k-points, with a search for the band edges over many further k-points): 53 s on 16 vCPUs (Intel Xeon).", "Together these used 22 vCPU-minutes."]}}